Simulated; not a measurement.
{"formula": "CaPt3O6", "space_group": "Cmmm", "property": "effective masses", "method": {"name": "r²SCAN without spin–orbit coupling or phonons, as the bare bands' conductivity masses, averaged over each edge's carriers at 300 K", "program": "The DFT code and BoltzTraP2 26.3.1"}, "notes": ["A carrier's mass is the harmonic mean over directions.", "The distance to the next band is the least at one k-point, among the states within 0.1 eV of the edge.", "Spin–orbit coupling on its heavy atoms can change the masses markedly.", "Coordinates of k are in the reciprocal axes of the conventional cell."], "caution": "Some of these results are doubtful; see the notes after them.", "values": {"electron_mass_mₑ": 2.2, "electron_masses_by_direction_mₑ": {"along c": 1.5, "along a": 2.1, "along b": 4.6}, "electron_density_of_states_mass_mₑ": 3.0, "effective_density_of_conduction_states_at_300_K_per_cm3": 1.3e+20, "conduction_bottom_at": "zone-boundary point k = (0, 1, 0.5)", "distance_to_the_next_conduction_band_eV": 0.16, "hole_mass_mₑ": 0.89, "hole_masses_by_direction_mₑ": {"along c": 0.3, "along b": 20, "along a": 32}, "hole_density_of_states_mass_mₑ": 5.3, "effective_density_of_valence_states_at_300_K_per_cm3": 3.1e+20, "valence_top_at": "zone-boundary point k = (0, 1, 0.5)", "distance_to_the_next_valence_band_eV": 0.56}, "structure": {"cell": {"a": 7.228, "b": 10.181, "c": 3.228}, "sites": [["Ca", "2a", 0, 0, 0], ["Pt", "2b", 0.5, 0, 0], ["Pt", "4f", 0.25, 0.25, 0.5], ["O", "4j", 0, 0.1625, 0.5], ["O", "8p", 0.2059, 0.3699, 0]], "relaxed_in": "r²SCAN", "starting_structure": "a calculated one, made by putting other elements into a structure from the Materials Project or the Crystallography Open Database and relaxing it with the learned potential PET-OMat"}, "ground_state": {"method": "r²SCAN", "program": "dft", "energy_above_hull_meV_per_atom": 0, "magnetic_order": "none"}, "notes_on_the_results": {"notes": ["The gap of these bands, 0.31 eV, is well under HSE06's with spin–orbit coupling, 1.03, so their edges may be other states than the real ones, or have other shapes.", "The remaining notes are on the crystal's structure and ground state.", "In r²SCAN, a gap as narrow as this crystal's is often half the real one, or less."], "on_the_method": {"known_error": "These bands' gap is far from HSE06's, which our tests don't cover, and a light band's mass can then be off by a factor of two or more."}}, "run_times": {"this_property": ["r²SCAN single point with band energies, 2 runs (10 atoms, 180 k-points): 10 s (bands at 80 k-points) and 15 s (bands at 133 k-points) on 4 vCPUs (AMD EPYC).", "r²SCAN single point with band energies, 4 runs (10 atoms, 180 k-points): from 8 s (bands at 247 k-points) to 10 s (bands at 320 k-points) on 16 vCPUs (AMD EPYC), summing to 36 s.", "BoltzTraP2, band interpolation and Boltzmann transport (10 atoms, 3 bands, 686 irreducible k-points): 36 s on 4 vCPUs (AMD EPYC).", "Together these used 14 vCPU-minutes."]}}